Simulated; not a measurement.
{"series": "The residual resistivity of metals with Ta on sites of the host, about 3 for each 100 of all the crystal's sites", "what_changes": "the host", "about": "These values are gathered from the members' own records, and the series may have further members that aren't given here. A pair of members is compared in the methods that have both. The methods disagree on it if two put it in opposite orders, each by more than any stated margin, and it's otherwise too close to tell if one is within that margin. Signs are counted likewise. A percentage is null where the mean size is within the margin. Agreement between methods doesn't show that they're right.", "quantities": [{"quantity": "the residual resistivity, in µΩ·cm", "methods_and_checks": ["The Kubo–Greenwood formula on plane-wave DFT in VASP, with our own extrapolation from an added scattering rate η to none, in three random supercells of about 200 sites, with their atoms at rest after relaxations by a learned potential and then PBEsol. The cells' scatter leaves a value unsure by several per cent or more, in all the methods alike, so close members' order is unsure. We didn't calculate whether a crystal would hold so much disorder. We compared about 680 of our results with about 3 defects for each 100 sites, in PBEsol, with the dilute limit by another method and program, which they needn't match exactly. In hosts with ample carriers, about 530 defects with no spin gave a median of 0.99 times that limit, with four fifths between 0.78 and 1.22 times, and all between 0.3 and 2.5. Another 70 weak scatterers, whose limit is under 5 µΩ·cm, gave 0.8 to 2.3 times, and 34 that were run with spin 0.2 to 1.9. In semimetals and other hosts with few carriers, 46 gave 0.1 to 3.3 times. That leaves out the cases that we call unresolved and ten whose guests lay in another place, and no larger amount was compared. The functionals share these errors, so their spread is no bound on them. This method narrowly passed its lab check on crystals. r²SCAN (or PBEsol, for three with moments) was off by a factor of 1.32 on average, where our limit for passing is 1.35, against the measured residual resistivities of 21 crystals with 2 to 26% of vacancies or solutes. It gave 0.6 to 1.3 times the measured value, but 3.5 times for one nitride whose perfect crystal is unstable. It put in the right order all ten pairs that differ only in amount, and whose measured values differ by over 20%. None had interstitials or exchanged atoms, and none was of NiAl, TiN, Ru, Mo, Rh or Ir."], "members": [{"member": "Cu (fcc), with 2.9 for each 100 of all its sites", "r²SCAN": 36.2, "PBEsol": 36.5, "LDA": 36.8}, {"member": "Al (fcc), with 2.9 for each 100 of all its sites", "r²SCAN": 17.6, "PBEsol": 17.0, "LDA": 16.9}, {"member": "Ir (fcc), with 2.9 for each 100 of all its sites", "note": "Spin–orbit coupling, which these values lack, raised the resistivity of a lone defect of their sort by 24% in our other runs.", "r²SCAN": 8.2, "PBEsol": 7.6, "LDA": 7.7}, {"member": "Rh (fcc), with 2.9 for each 100 of all its sites", "r²SCAN": 7.9, "PBEsol": 7.8, "LDA": 7.7}, {"member": "Ru (hcp), with 3.1 for each 100 of all its sites", "r²SCAN": 8.5, "PBEsol": 8.3, "LDA": 8.3}], "agreement": {"margin": 2.0, "all methods": {"on_each_member's_sign": {"agree": 5, "disagree": 0}, "on_each_pair's_order": {"agree": 7, "disagree": 0, "too_close_to_tell": 3}}, "PBEsol against r²SCAN": {"on_each_member's_sign": {"agree": 5, "disagree": 0}, "on_each_pair's_order": {"agree": 7, "disagree": 0, "too_close_to_tell": 3}, "mean_difference": -0.24, "mean_absolute_difference_as_percent_of_the_mean_size": 2.3, "mean_absolute_difference_in_changes_between_members_as_percent_of_their_mean_size": 3.5}, "LDA against r²SCAN": {"on_each_member's_sign": {"agree": 5, "disagree": 0}, "on_each_pair's_order": {"agree": 7, "disagree": 0, "too_close_to_tell": 3}, "mean_difference": -0.2, "mean_absolute_difference_as_percent_of_the_mean_size": 2.8, "mean_absolute_difference_in_changes_between_members_as_percent_of_their_mean_size": 4.4}}}]}